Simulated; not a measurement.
{"formula": "MgSc2Se3", "space_group": "Immm", "property": "Bader charges", "method": {"name": "r²SCAN, with Bader's analysis of the density", "program": "our DFT code", "known_error": "In our tests on over 100 crystals, our DFT code's and VASP's mean charges of an element differed by 0.01 e in the median, and by about 0.3 e at most, in perchlorates, where our DFT code's match a calculation with all the electrons."}, "notes": ["A Bader charge is not an oxidation state: in a salt it's usually smaller, and in an alloy it also counts how the atoms share the space.", "Our own script averages the atoms' charges, and gives any maximum of the density on a bond between two like atoms of a non-metal or metalloid to those atoms.", "Electrons between the atoms, as in an electride, count as an atom's unless the density has a maximum there."], "structure": {"cell": {"a": 3.823, "b": 5.456, "c": 11.754}, "sites": [["Mg", "2a", 0, 0, 0], ["Sc", "4i", 0, 0, 0.3312], ["Se", "2d", 0.5, 0, 0.5], ["Se", "4j", 0.5, 0, 0.1611]], "relaxed_in": "r²SCAN", "starting_structure": "a calculated one from the Alexandria database"}, "values": {"mean_charges_e": {"Mg": 1.69, "Sc": 1.58, "Se": -1.62}, "mean_basin_volumes_Å3": {"Mg": 5.9, "Sc": 11.8, "Se": 31.0}}, "ground_state": {"method": "r²SCAN", "program": "our DFT code", "energy_above_hull_meV_per_atom": 82, "magnetic_order": "none"}, "run_times": {"this_property": ["Our DFT code, r²SCAN single point with Bader charges (6 atoms, 960 k-points): 16 s on 4 vCPUs (AMD EPYC)."]}}